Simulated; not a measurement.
{"formula": "LiTiO(PO4)", "space_group": "Pnma", "property": "Seebeck coefficient against doping and temperature", "of": {"carriers": "holes"}, "method": {"name": "Boltzmann equation at a constant relaxation time, on HSE06's bands with spin–orbit coupling, as our own script fitted them to its levels and r²SCAN's", "program": "The DFT code and BoltzTraP2 26.3.1", "known_error": "In our only tests with gaps over 1 eV in r²SCAN, on three oxides and TiCoSb, whose gaps reach 2.2 eV, it fell short of all 14 measured coefficients, typically by a third."}, "notes": ["BoltzTraP2 interpolated the bands from 103 k-points that symmetry leaves distinct, and misses further points near the edges by about 2 meV.", "Each mass is that of one parabolic band with as many holes and the same conductivity or Seebeck coefficient.", "The values without an axis are for grains of all orientations side by side.", "While one sign of carrier conducts, the coefficient depends on how the relaxation time changes with energy, and not on its length. The second set of values has scattering in proportion to the density of states, which in doped crystals missed measurements by more, nearly always falling short, and sometimes had the wrong sign.", "Doping only moves the Fermi level in the static crystal's bands, which is crude at 10²¹ per cm³. Phonon drag and polarons are left out, and whether the crystal can be so doped or so heated isn't calculated.", "The remaining notes are on the crystal's structure and ground state.", "In a wide-gap oxide of Ti, V, Nb, Ta, Mo or W, the gap in r²SCAN is typically 0 to 15% below the measured edge of absorption, by our tests."], "caution": "Some of these results are doubtful; see the notes after them.", "values": {"net_doping_per_cm3": [1e+18, 1e+19, 1e+20, 1e+21], "seebeck_coefficient_microvolt_per_K": {"300 K": [687, 489, 293, 115], "600 K": [759, 560, 362, 168], "900 K": [794, 595, 397, 200]}, "seebeck_coefficient_with_scattering_by_density_of_states_microvolt_per_K": {"300 K": [631, 433, 240, 79], "600 K": [720, 522, 325, 139], "900 K": [763, 565, 367, 173]}, "seebeck_coefficient_by_axis_microvolt_per_K": {"a": {"300 K": [683, 484, 288, 102], "600 K": [751, 553, 355, 162], "900 K": [800, 602, 404, 212]}, "b": {"300 K": [693, 495, 300, 122], "600 K": [762, 564, 366, 169], "900 K": [791, 593, 394, 195]}, "c": {"300 K": [674, 476, 280, 105], "600 K": [755, 557, 360, 170], "900 K": [797, 599, 401, 206]}}, "conductivity_over_relaxation_time_1e18_per_ohm_m_s": {"300 K": [0.01, 0.1, 1.0, 9.0], "600 K": [0.0082, 0.082, 0.81, 7.4], "900 K": [0.0065, 0.065, 0.65, 6.0]}, "conductivity_over_relaxation_time_by_axis_1e18_per_ohm_m_s": {"a": {"300 K": [0.0052, 0.052, 0.51, 4.3], "600 K": [0.0038, 0.038, 0.38, 3.3], "900 K": [0.003, 0.03, 0.3, 2.7]}, "b": {"300 K": [0.018, 0.18, 1.8, 17], "600 K": [0.015, 0.15, 1.5, 14], "900 K": [0.012, 0.12, 1.2, 11]}, "c": {"300 K": [0.0077, 0.077, 0.75, 6.0], "600 K": [0.0056, 0.056, 0.55, 4.9], "900 K": [0.0045, 0.045, 0.44, 4.1]}}, "fermi_level_below_the_valence_band_top_eV": {"300 K": [-0.14, -0.09, -0.02, 0.06], "600 K": [-0.35, -0.23, -0.11, 0.03], "900 K": [-0.57, -0.39, -0.21, -0.02]}, "conductivity_mass_in_electron_masses": {"300 K": [2.7, 2.7, 2.7, 3.1], "600 K": [3.4, 3.4, 3.5, 3.8], "900 K": [4.3, 4.3, 4.4, 4.7]}, "seebeck_mass_in_electron_masses": {"300 K": [4.5, 4.5, 4.5, 4.3], "600 K": [3.9, 3.9, 3.9, 3.6], "900 K": [3.4, 3.4, 3.4, 3.2]}, "highest_power_factor_over_relaxation_time_1e10_W_per_m_K2_s": {"300 K": 13, "600 K": 21, "900 K": 24}, "doping_at_that_power_factor_per_cm3": {"300 K": 5e+20, "600 K": 9e+20, "900 K": 1e+21}, "seebeck_coefficient_at_that_power_factor_microvolt_per_K": {"300 K": 162, "600 K": 181, "900 K": 200}, "gap_of_these_bands_eV": 5.08}, "structure": {"cell": {"a": 7.377, "b": 6.385, "c": 7.244}, "sites": [["Li", "4a", 0, 0, 0], ["Ti", "4c", 0.1654, 0.25, 0.2796], ["P", "4c", 0.374, 0.25, 0.8714], ["O", "4c", 0.0489, 0.25, 0.5141], ["O", "4c", 0.206, 0.25, 0.9984], ["O", "4c", 0.3889, 0.25, 0.3456], ["O", "8d", 0.1282, 0.5563, 0.2464]], "relaxed_in": "r²SCAN", "starting_structure": "a measured one from the Crystallography Open Database"}, "ground_state": {"method": "r²SCAN", "program": "dft", "energy_above_hull_meV_per_atom": 0, "magnetic_order": "none"}, "notes_on_the_results": {"notes": ["The bands are r²SCAN's, corrected by a fit to HSE06's own levels at 38 k-points. Near the edges the fit misses a point that is left out of it by about 4 meV, on average.", "The bands have a gap of 5.08 eV, against a gap of 3.66 eV in r²SCAN with spin–orbit coupling.", "Within 0.3 eV of their top, the valence bands have maxima at the zone-boundary point k = (0, 0, 0.5) (one valley, shared by 2 bands). Here k is in the reciprocal axes of the conventional cell. Valleys with a barrier of under 15 meV between them count as one.", "The highest power factor is sought among the dopings of 10¹⁷ to 10²¹ per cm³ that give the coefficient the carriers' own sign, and leave the Fermi level within 0.5 eV of the gap. At 900 K it is still rising at one of those limits."]}, "run_times": {"this_property": ["r²SCAN+SOC single point with band energies, 6 runs (32 atoms, 36 k-points): from 22 s (bands at 8 k-points) to 55 s (bands at 54 k-points) on 16 vCPUs, summing to 4.0 min.", "Gaussian-process model of a hybrid's correction to the bands, 3 runs: 1 to 2 s each on 4 vCPUs (AMD EPYC), summing to 5 s.", "HSE06+SOC single point with band energies, 5 runs (32 atoms, 3×3×3 k-mesh, bands at 6 k-points, light settings): 2.4 to 5.6 min each on 16 vCPUs, summing to 19 min.", "BoltzTraP2, band interpolation and Boltzmann transport (32 atoms, 28 bands, 103 irreducible k-points): 5 s on 4 vCPUs (AMD EPYC).", "BoltzTraP2, band interpolation and search for valleys (32 atoms, 28 bands, 103 irreducible k-points): 2 s on 4 vCPUs (AMD EPYC).", "Together these used 6.3 vCPU-hours."]}}